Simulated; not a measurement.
{"series": "Responses to fields and strains: Wurtzites, in a cell of 48 formula units, as a film at +2% strain", "what_changes": "the host", "about": "These values are gathered from the members' own records, and the series may have further members that aren't given here. A pair of members is compared in the methods that have both. The methods disagree on it if two put it in opposite orders, each by more than any stated margin, and it's otherwise too close to tell if one is within that margin. Signs are counted likewise. A percentage is null where the mean size is within the margin. Agreement between methods doesn't show that they're right.", "quantities": [{"quantity": "the wurtzite phase's static permittivity along c", "methods_and_checks": [{"for": ["AlN"], "about": "DFT, for one domain at 0 K, from structures that the learned potential PET-MAD proposed. Each functional has its own relaxations. Against measurements, the static permittivity of stress-free cells in r²SCAN+rVV10 had errors of −35 to +15% (9 values) in AlN and its alloys."}, {"for": ["GaN"], "about": "DFT, for one domain at 0 K, from structures that the learned potential PET-MAD proposed. Each functional has its own relaxations. Against measurements, the static permittivity of stress-free cells in r²SCAN+rVV10 had errors of +0 to +1% (2 values) in GaN."}, {"for": ["ZnO"], "about": "DFT, for one domain at 0 K, from structures that the learned potential PET-MAD proposed. Each functional has its own relaxations. Against measurements, the static permittivity of stress-free cells in r²SCAN+rVV10 had errors of +12 to +18% (2 values) in ZnO and its alloys."}], "members": [{"member": "AlN", "r²SCAN+rVV10": 9.54, "r²SCAN": 9.54, "PBEsol": 10.27, "LDA": 9.99}, {"member": "GaN", "r²SCAN+rVV10": 10.78, "r²SCAN": 10.85, "PBEsol": 11.48, "LDA": 10.97}, {"member": "ZnO", "r²SCAN+rVV10": 10.07, "r²SCAN": 10.16, "PBEsol": 11.36, "LDA": 10.59}], "agreement": {"margin": 0.05, "all methods": {"on_each_member's_sign": {"agree": 3, "disagree": 0}, "on_each_pair's_order": {"agree": 3, "disagree": 0}}, "r²SCAN against r²SCAN+rVV10": {"on_each_member's_sign": {"agree": 3, "disagree": 0}, "on_each_pair's_order": {"agree": 3, "disagree": 0}, "mean_difference": 0.0533, "mean_absolute_difference_as_percent_of_the_mean_size": 0.5, "mean_absolute_difference_in_changes_between_members_as_percent_of_their_mean_size": 7.3}, "PBEsol against r²SCAN+rVV10": {"on_each_member's_sign": {"agree": 3, "disagree": 0}, "on_each_pair's_order": {"agree": 3, "disagree": 0}, "mean_difference": 0.907, "mean_absolute_difference_as_percent_of_the_mean_size": 9.0, "mean_absolute_difference_in_changes_between_members_as_percent_of_their_mean_size": 47.6}, "LDA against r²SCAN+rVV10": {"on_each_member's_sign": {"agree": 3, "disagree": 0}, "on_each_pair's_order": {"agree": 3, "disagree": 0}, "mean_difference": 0.387, "mean_absolute_difference_as_percent_of_the_mean_size": 3.8, "mean_absolute_difference_in_changes_between_members_as_percent_of_their_mean_size": 26.6}}}, {"quantity": "the wurtzite phase's e33, in C/m²", "methods_and_checks": [{"for": ["AlN"], "about": "DFT, for one domain at 0 K, from structures that the learned potential PET-MAD proposed. Each functional has its own relaxations. Against measurements, the constants e of stress-free cells in r²SCAN+rVV10 had errors of −13 to +24% (14 values) in AlN and its alloys."}, {"for": ["GaN"], "about": "DFT, for one domain at 0 K, from structures that the learned potential PET-MAD proposed. Each functional has its own relaxations. This quantity wasn't checked against measurements in GaN."}, {"for": ["ZnO"], "about": "DFT, for one domain at 0 K, from structures that the learned potential PET-MAD proposed. Each functional has its own relaxations. Against measurements, the constants e of stress-free cells in r²SCAN+rVV10 had errors of +9 to +43% (3 values) in ZnO and its alloys."}], "members": [{"member": "AlN", "r²SCAN+rVV10": 1.9, "r²SCAN": 1.85, "PBEsol": 2.0, "LDA": 2.07}, {"member": "GaN", "r²SCAN+rVV10": 1.02, "r²SCAN": 0.96, "PBEsol": 0.97, "LDA": 1.03}, {"member": "ZnO", "r²SCAN+rVV10": 1.63, "r²SCAN": 1.57, "PBEsol": 1.53, "LDA": 1.6}], "agreement": {"margin": 0.015, "all methods": {"on_each_member's_sign": {"agree": 3, "disagree": 0}, "on_each_pair's_order": {"agree": 3, "disagree": 0}}, "r²SCAN against r²SCAN+rVV10": {"on_each_member's_sign": {"agree": 3, "disagree": 0}, "on_each_pair's_order": {"agree": 3, "disagree": 0}, "mean_difference": -0.0567, "mean_absolute_difference_as_percent_of_the_mean_size": 3.7, "mean_absolute_difference_in_changes_between_members_as_percent_of_their_mean_size": 1.1}, "PBEsol against r²SCAN+rVV10": {"on_each_member's_sign": {"agree": 3, "disagree": 0}, "on_each_pair's_order": {"agree": 3, "disagree": 0}, "mean_difference": -0.0167, "mean_absolute_difference_as_percent_of_the_mean_size": 5.5, "mean_absolute_difference_in_changes_between_members_as_percent_of_their_mean_size": 22.7}, "LDA against r²SCAN+rVV10": {"on_each_member's_sign": {"agree": 3, "disagree": 0}, "on_each_pair's_order": {"agree": 3, "disagree": 0}, "mean_difference": 0.05, "mean_absolute_difference_as_percent_of_the_mean_size": 4.6, "mean_absolute_difference_in_changes_between_members_as_percent_of_their_mean_size": 22.7}}}, {"quantity": "the wurtzite phase's d33 with its plane clamped, in pm/V", "methods_and_checks": [{"for": ["AlN"], "about": "DFT, for one domain at 0 K, from structures that the learned potential PET-MAD proposed. Each functional has its own relaxations. Against measurements, the constants d of stress-free cells in r²SCAN+rVV10 had errors of −22 to +28% (9 values) in AlN and its alloys."}, {"for": ["GaN"], "about": "DFT, for one domain at 0 K, from structures that the learned potential PET-MAD proposed. Each functional has its own relaxations. This quantity wasn't checked against measurements in GaN."}, {"for": ["ZnO"], "about": "DFT, for one domain at 0 K, from structures that the learned potential PET-MAD proposed. Each functional has its own relaxations. Against measurements, the constants d of stress-free cells in r²SCAN+rVV10 had errors of +71 to +122% (2 values) in ZnO and its alloys."}], "members": [{"member": "AlN", "r²SCAN+rVV10": 5.85, "r²SCAN": 5.7, "PBEsol": 6.8, "LDA": 6.71}, {"member": "GaN", "r²SCAN+rVV10": 2.81, "r²SCAN": 2.67, "PBEsol": 2.85, "LDA": 2.82}, {"member": "ZnO", "r²SCAN+rVV10": 9.01, "r²SCAN": 8.68, "PBEsol": 8.55, "LDA": 8.14}], "agreement": {"margin": 0.05, "all methods": {"on_each_member's_sign": {"agree": 3, "disagree": 0}, "on_each_pair's_order": {"agree": 3, "disagree": 0}}, "r²SCAN against r²SCAN+rVV10": {"on_each_member's_sign": {"agree": 3, "disagree": 0}, "on_each_pair's_order": {"agree": 3, "disagree": 0}, "mean_difference": -0.207, "mean_absolute_difference_as_percent_of_the_mean_size": 3.5, "mean_absolute_difference_in_changes_between_members_as_percent_of_their_mean_size": 3.1}, "PBEsol against r²SCAN+rVV10": {"on_each_member's_sign": {"agree": 3, "disagree": 0}, "on_each_pair's_order": {"agree": 3, "disagree": 0}, "mean_difference": 0.177, "mean_absolute_difference_as_percent_of_the_mean_size": 8.2, "mean_absolute_difference_in_changes_between_members_as_percent_of_their_mean_size": 22.7}, "LDA against r²SCAN+rVV10": {"on_each_member's_sign": {"agree": 3, "disagree": 0}, "on_each_pair's_order": {"agree": 3, "disagree": 0}, "mean_difference": 0.0, "mean_absolute_difference_as_percent_of_the_mean_size": 9.8, "mean_absolute_difference_in_changes_between_members_as_percent_of_their_mean_size": 27.9}}}, {"quantity": "the wurtzite phase's thickness coupling kt², in %", "methods_and_checks": [{"for": ["AlN"], "about": "DFT, for one domain at 0 K, from structures that the learned potential PET-MAD proposed. Each functional has its own relaxations. Against measurements, the coupling of stress-free cells in r²SCAN+rVV10 had errors of −4 to +94% (7 values) in AlN and its alloys."}, {"for": ["GaN"], "about": "DFT, for one domain at 0 K, from structures that the learned potential PET-MAD proposed. Each functional has its own relaxations. This quantity wasn't checked against measurements in GaN."}, {"for": ["ZnO"], "about": "DFT, for one domain at 0 K, from structures that the learned potential PET-MAD proposed. Each functional has its own relaxations. This quantity wasn't checked against measurements in ZnO."}], "members": [{"member": "AlN", "r²SCAN+rVV10": 11.6, "r²SCAN": 11.1, "PBEsol": 13.0, "LDA": 13.6}, {"member": "GaN", "r²SCAN+rVV10": 2.9, "r²SCAN": 2.6, "PBEsol": 2.7, "LDA": 2.9}, {"member": "ZnO", "r²SCAN+rVV10": 14.1, "r²SCAN": 13.2, "PBEsol": 11.5, "LDA": 12.2}], "agreement": {"margin": 0.15, "all methods": {"on_each_member's_sign": {"agree": 3, "disagree": 0}, "on_each_pair's_order": {"agree": 2, "disagree": 1}}, "r²SCAN against r²SCAN+rVV10": {"on_each_member's_sign": {"agree": 3, "disagree": 0}, "on_each_pair's_order": {"agree": 3, "disagree": 0}, "mean_difference": -0.567, "mean_absolute_difference_as_percent_of_the_mean_size": 5.9, "mean_absolute_difference_in_changes_between_members_as_percent_of_their_mean_size": 5.4}, "PBEsol against r²SCAN+rVV10": {"on_each_member's_sign": {"agree": 3, "disagree": 0}, "on_each_pair's_order": {"agree": 2, "disagree": 1}, "mean_difference": -0.467, "mean_absolute_difference_as_percent_of_the_mean_size": 14.7, "mean_absolute_difference_in_changes_between_members_as_percent_of_their_mean_size": 35.7}, "LDA against r²SCAN+rVV10": {"on_each_member's_sign": {"agree": 3, "disagree": 0}, "on_each_pair's_order": {"agree": 2, "disagree": 1}, "mean_difference": 0.0333, "mean_absolute_difference_as_percent_of_the_mean_size": 13.6, "mean_absolute_difference_in_changes_between_members_as_percent_of_their_mean_size": 34.8}}}, {"quantity": "the wurtzite phase's C33, in GPa", "methods_and_checks": [{"for": ["AlN"], "about": "DFT, for one domain at 0 K, from structures that the learned potential PET-MAD proposed. Each functional has its own relaxations. Against measurements, the stiffness of stress-free cells in r²SCAN+rVV10 had errors of −16 to +14% (19 values) in AlN and its alloys."}, {"for": ["GaN"], "about": "DFT, for one domain at 0 K, from structures that the learned potential PET-MAD proposed. Each functional has its own relaxations. Against measurements, the stiffness of stress-free cells in r²SCAN+rVV10 had errors of −2 to +5% (5 values) in GaN."}, {"for": ["ZnO"], "about": "DFT, for one domain at 0 K, from structures that the learned potential PET-MAD proposed. Each functional has its own relaxations. Against measurements, the stiffness of stress-free cells in r²SCAN+rVV10 had errors of −19 to +14% (5 values) in ZnO and its alloys."}], "members": [{"member": "AlN", "r²SCAN+rVV10": 324.0, "r²SCAN": 325.0, "PBEsol": 295.0, "LDA": 308.0}, {"member": "GaN", "r²SCAN+rVV10": 362.0, "r²SCAN": 359.0, "PBEsol": 343.0, "LDA": 367.0}, {"member": "ZnO", "r²SCAN+rVV10": 181.0, "r²SCAN": 181.0, "PBEsol": 179.0, "LDA": 197.0}], "agreement": {"margin": 1.5, "all methods": {"on_each_member's_sign": {"agree": 3, "disagree": 0}, "on_each_pair's_order": {"agree": 3, "disagree": 0}}, "r²SCAN against r²SCAN+rVV10": {"on_each_member's_sign": {"agree": 3, "disagree": 0}, "on_each_pair's_order": {"agree": 3, "disagree": 0}, "mean_difference": -0.667, "mean_absolute_difference_as_percent_of_the_mean_size": 0.5, "mean_absolute_difference_in_changes_between_members_as_percent_of_their_mean_size": 2.2}, "PBEsol against r²SCAN+rVV10": {"on_each_member's_sign": {"agree": 3, "disagree": 0}, "on_each_pair's_order": {"agree": 3, "disagree": 0}, "mean_difference": -16.7, "mean_absolute_difference_as_percent_of_the_mean_size": 5.8, "mean_absolute_difference_in_changes_between_members_as_percent_of_their_mean_size": 14.9}, "LDA against r²SCAN+rVV10": {"on_each_member's_sign": {"agree": 3, "disagree": 0}, "on_each_pair's_order": {"agree": 3, "disagree": 0}, "mean_difference": 1.67, "mean_absolute_difference_as_percent_of_the_mean_size": 4.3, "mean_absolute_difference_in_changes_between_members_as_percent_of_their_mean_size": 17.7}}}]}